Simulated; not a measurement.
{"material": "amorphous SiO₂/largely crystalline HfO₂ with an oxide layer of 50% Gd and 50% Sm", "family": "dipole layers between amorphous silica and largely crystalline hafnia", "design": {"dopant": "Sm", "codopant": "Gd", "share": 50}, "added_cations_1e14_per_cm2": {"Gd": 3.63, "Sm": 3.63}, "method": "Learned potentials made this structure. NEP89 quenched the two films, and PET-MAD relaxed them, and then, with every mass set to 25 u, melted the middle of the stack at 5000 K, held it at 3200 K for 4.5 ps, cooled it to 1400 K in 9 ps and then to 100 K, and relaxed it. r²SCAN in VASP at 420 eV (PAW, Γ point, dipole correction) then relaxed it for up to 12 steps, towards 0.12 eV/Å. Atoms tagged 0 stayed where the potentials put them, and those tagged 2 moved as one body. A threshold shift is the vacuum step of a blank, which is the same stack with a layer of HfO₂, less this stack's. The learned potential is poor for open 4f shells, so it melted Y in place of Gd, and only the DFT relaxation tells the two apart. There Gd is trivalent, with its 4f electrons held in the core, so their levels are left out of the gap. The learned potential is poor for open 4f shells, so it melted Y in place of Sm, and only the DFT relaxation tells the two apart. There Sm is trivalent, with its 4f electrons held in the core, so their levels are left out of the gap. Our DFT code has no PAW file of Eu, Gd or Yb with 4f in the core, so VASP calculated these cells. The undoped ones are our DFT code's.", "check_against_measurements": "This method missed its check: for six elements, differences between mean shifts were 0.32 V off, where 0.25 was allowed and predicting no change gives 0.44. That supports a large change's direction, and not its size. The other quantities are unchecked. Measured with Gd alone, in other stacks: about −0.35 V from a cap of unknown dose, though +0.11 V without the gate's silicon overlayer (Caraveo-Frescas et al., Applied Physics Letters, 2012). No measured shift was compared for Sm.", "limits": "There is no silicon channel, gate metal or fixed charge, and the layer was put at the interface by hand. The potentials have no explicit long-range electrostatics. PET-MAD's energies favour large dipoles more than r²SCAN's do, so it probably exaggerates differences between layers. The slab's free faces can set its gap. The melt's height is fixed by an assumed volume for each oxide, which the added thickness mostly repeats.", "note": "This is one small glass. Its step scatters from glass to glass by 0.6 to 1.2 V, depending on the layer, so only the mean of many is a prediction. A state's shares are of its weight inside VASP's PAW spheres, and another division would give other shares.", "caution": "Some of these results are doubtful; see the notes after them.", "zero_of_the_shifts": "The blank only adds HfO₂ to HfO₂, which should shift nothing, yet its vacuum step lies 0.26 ± 0.05 V from that of the stack with no layer, for an unknown cause. So the zero of these shifts is unsure by about that much, and those from the blank were mostly more negative than the measured ones.", "threshold_shift_of_all_cells_V": {"mean": -0.564, "standard_error": 0.083, "cells": 127, "mean_from_the_stack_with_no_layer": -0.296}, "r2SCAN": {"vacuum_step_hafnia_less_silica_eV": -2.646, "slab_gap_eV": 3.378, "highest_filled_state_shares": {"Si": 0.01, "O": 0.96, "Hf": 0.0, "Gd": 0.02, "Sm": 0.0}, "lowest_empty_state_shares": {"Si": 0.0, "O": 0.15, "Hf": 0.85, "Gd": 0.0, "Sm": 0.0}, "threshold_shift_V": 1.166, "largest_force_left_eV_per_angstrom": 0.173, "dopants": {"Gd": {"effective_coordination_number": 4.81, "oxygen_bond_angstrom": 2.252, "share_of_its_oxygens_on_Si": 0.61, "share_of_its_oxygens_on_Hf": 0.39}, "Sm": {"effective_coordination_number": 5.78, "oxygen_bond_angstrom": 2.378, "share_of_its_oxygens_on_Si": 0.61, "share_of_its_oxygens_on_Hf": 0.39}}, "Si_O_Si_bridges": 40, "oxygens_on_one_Si": 16, "O_O_bonds": 0}, "structure_from_the_learned_potentials": {"cell_angstrom": [10.5, 10.5, 29.0], "elements": "Si O Si O O O O O O Si O O Si O O O Si O O O Si O O O Si O O O O O Si O Si Si Si Si Si Si O O O O O Si Si O O O Si O O Si O Si Si O O Si O Si O O O O Si O O O O O Si O O Hf O O O O O O O O Hf Hf O Hf O O Hf O O O O O O O O O Hf Hf Hf Hf Hf Hf Hf O Hf O O O O O Hf Hf Hf Hf O O O Hf O O O Hf O O O Hf O O O O O Hf Hf O O O O Hf O Hf O O O O O O O Gd O Gd Sm O Gd Sm O Sm O O Sm O Gd O", "tags": "00101001100001000111111100000101000011100011011011010110011001000110111021122122111211212121211222121211122111121121221122221122221212211212122111111111111111111111", "positions_angstrom": [[4.132, 8.754, 5.764], [2.688, 8.373, 5.062], [9.569, 9.234, 12.613], [7.721, 10.191, 6.126], [8.642, 7.844, 12.323], [3.812, 10.216, 6.372], [1.936, 1.716, 5.883], [4.557, 1.963, 10.06], [2.253, 2.798, 14.552], [5.612, 3.394, 6.476], [0.353, 2.418, 7.972], [10.269, 0.332, 6.479], [8.254, 7.881, 8.3], [0.231, 9.519, 11.524], [8.756, 3.938, 7.735], [3.432, 5.638, 8.182], [9.342, 2.672, 8.566], [2.094, 2.875, 10.292], [5.023, 7.497, 12.012], [9.423, 3.232, 10.115], [5.484, 6.68, 15.722], [6.934, 2.892, 10.382], [8.65, 0.074, 12.758], [1.333, 6.14, 9.528], [0.407, 1.832, 6.434], [3.043, 1.366, 8.152], [9.001, 9.326, 8.282], [4.945, 4.82, 6.053], [0.233, 7.231, 5.384], [2.886, 6.133, 12.163], [9.237, 6.753, 5.822], [3.349, 7.745, 9.913], [8.638, 3.799, 6.108], [2.546, 6.866, 8.807], [3.883, 5.871, 6.628], [1.753, 7.31, 5.91], [3.492, 7.574, 11.546], [8.411, 1.517, 13.515], [2.432, 0.238, 10.375], [9.83, 2.774, 5.607], [2.514, 5.866, 5.732], [5.71, 3.415, 8.08], [1.65, 0.799, 12.794], [2.646, 1.307, 13.977], [7.04, 8.724, 5.906], [8.551, 2.832, 12.529], [10.16, 8.842, 14.093], [8.46, 1.379, 8.088], [5.464, 3.27, 9.733], [2.652, 8.83, 12.22], [4.424, 7.41, 6.652], [8.751, 6.553, 11.204], [5.634, 8.903, 5.102], [8.163, 3.582, 11.135], [1.773, 10.098, 11.687], [9.16, 6.843, 7.445], [8.917, 5.226, 5.395], [2.975, 1.668, 9.744], [8.236, 7.251, 9.811], [3.354, 1.25, 6.584], [6.888, 8.104, 7.428], [10.119, 5.852, 11.552], [7.098, 3.296, 5.811], [4.581, 2.198, 6.072], [8.854, 0.055, 7.238], [4.2, 1.32, 13.41], [5.197, 3.696, 14.174], [1.863, 7.658, 7.529], [7.72, 5.196, 11.476], [5.673, 5.493, 16.878], [5.362, 2.081, 14.276], [8.114, 7.74, 5.16], [9.167, 1.526, 23.883], [6.838, 1.56, 18.686], [8.037, 4.985, 20.248], [6.358, 1.524, 23.934], [9.168, 5.028, 23.881], [0.091, 8.459, 20.056], [1.428, 3.275, 22.122], [3.923, 8.525, 23.884], [3.01, 10.283, 18.198], [0.056, 5.052, 20.089], [1.523, 8.402, 18.537], [10.462, 10.273, 23.51], [8.085, 3.263, 18.257], [4.179, 3.2, 19.813], [3.918, 1.531, 23.879], [5.318, 5.135, 19.812], [7.796, 1.526, 22.41], [5.358, 8.361, 19.472], [3.959, 6.774, 21.925], [0.414, 10.162, 18.262], [9.174, 8.527, 23.884], [6.842, 1.502, 13.986], [2.906, 6.762, 18.342], [3.915, 5.029, 23.885], [6.357, 5.024, 23.935], [3.953, 3.282, 21.925], [6.822, 4.886, 18.51], [5.212, 6.775, 23.51], [7.162, 8.711, 17.972], [2.547, 5.026, 22.408], [9.474, 3.327, 19.81], [9.364, 6.776, 19.768], [4.163, 6.816, 19.872], [6.678, 3.276, 22.121], [10.465, 6.775, 23.506], [0.326, 3.421, 18.186], [8.506, 8.608, 16.464], [8.056, 1.573, 20.302], [0.312, 6.716, 18.254], [9.204, 3.274, 21.927], [1.543, 5.058, 18.586], [1.498, 1.552, 18.515], [7.795, 5.026, 22.41], [4.301, 10.19, 19.775], [9.207, 10.274, 21.926], [1.109, 5.026, 23.932], [8.075, 8.601, 20.053], [9.493, 10.232, 19.819], [1.108, 1.524, 23.938], [6.364, 8.527, 23.936], [6.682, 10.274, 22.118], [5.208, 3.276, 23.508], [4.02, 6.29, 15.108], [5.556, 3.166, 18.21], [6.683, 6.777, 22.124], [5.215, 10.274, 23.509], [1.431, 10.276, 22.122], [3.958, 10.272, 21.927], [1.529, 8.424, 16.46], [9.208, 6.777, 21.924], [2.918, 3.195, 18.23], [2.55, 8.527, 22.41], [2.544, 1.526, 22.411], [2.848, 1.51, 20.231], [2.806, 4.942, 20.25], [1.434, 6.777, 22.116], [1.978, 4.88, 16.485], [10.458, 3.274, 23.51], [8.203, 0.028, 18.252], [7.8, 8.526, 22.411], [1.115, 8.524, 23.933], [2.86, 8.571, 20.254], [0.966, 1.541, 16.618], [4.961, 4.523, 10.61], [0.066, 1.555, 19.955], [5.704, 10.42, 18.046], [4.933, 1.717, 15.837], [1.436, 4.777, 11.016], [5.569, 8.172, 16.461], [4.214, 10.127, 16.344], [1.774, 6.664, 15.216], [7.805, 6.691, 18.298], [8.736, 7.178, 14.818], [5.248, 5.457, 12.526], [10.3, 5.681, 15.028], [4.022, 3.893, 16.192], [2.526, 0.113, 15.086], [9.472, 1.674, 14.738], [0.371, 3.374, 15.653], [6.639, 6.499, 14.598], [0.148, 10.16, 15.917], [5.371, 1.455, 20.091]]}, "structure_after_r2SCAN": {"cell_angstrom": [10.5, 10.5, 29.0], "elements": "Si O Si O O O O O O Si O O Si O O O Si O O O Si O O O Si O O O O O Si O Si Si Si Si Si Si O O O O O Si Si O O O Si O O Si O Si Si O O Si O Si O O O O Si O O O O O Si O O Hf O O O O O O O O Hf Hf O Hf O O Hf O O O O O O O O O Hf Hf Hf Hf Hf Hf Hf O Hf O O O O O Hf Hf Hf Hf O O O Hf O O O Hf O O O Hf O O O O O Hf Hf O O O O Hf O Hf O O O O O O O Gd O Gd Sm O Gd Sm O Sm O O Sm O Gd O", "tags": "00101001100001000111111100000101000011100011011011010110011001000110111021122122111211212121211222121211122111121121221122221122221212211212122111111111111111111111", "positions_angstrom": [[4.132, 8.754, 5.764], [2.688, 8.373, 5.062], [9.572, 9.125, 12.351], [7.721, 10.191, 6.126], [8.571, 7.785, 12.173], [3.812, 10.216, 6.372], [1.936, 1.716, 5.883], [4.608, 1.846, 10.028], [2.186, 2.778, 14.131], [5.612, 3.394, 6.476], [0.353, 2.418, 7.972], [10.269, 0.332, 6.479], [8.254, 7.881, 8.3], [0.191, 9.345, 11.202], [8.756, 3.938, 7.735], [3.432, 5.638, 8.182], [9.342, 2.672, 8.566], [2.132, 2.727, 10.355], [4.911, 7.523, 12.061], [9.421, 3.212, 10.117], [5.509, 6.541, 15.42], [6.901, 2.869, 10.381], [8.701, -0.014, 12.477], [1.338, 6.105, 9.513], [0.407, 1.832, 6.434], [3.043, 1.366, 8.152], [9.001, 9.326, 8.282], [4.945, 4.82, 6.053], [0.233, 7.231, 5.384], [2.712, 6.177, 12.204], [9.237, 6.753, 5.822], [3.316, 7.734, 9.935], [8.638, 3.799, 6.108], [2.546, 6.866, 8.807], [3.883, 5.871, 6.628], [1.753, 7.31, 5.91], [3.402, 7.575, 11.559], [8.346, 1.346, 13.315], [2.495, 0.088, 10.257], [9.83, 2.774, 5.607], [2.514, 5.866, 5.732], [5.71, 3.415, 8.08], [1.423, 0.753, 12.513], [2.536, 1.271, 13.595], [7.04, 8.724, 5.906], [8.532, 2.775, 12.502], [10.251, 8.707, 13.782], [8.46, 1.379, 8.088], [5.434, 3.203, 9.692], [2.527, 8.806, 12.22], [4.424, 7.41, 6.652], [8.715, 6.472, 11.112], [5.634, 8.903, 5.102], [8.144, 3.533, 11.111], [1.676, 10.001, 11.489], [9.16, 6.843, 7.445], [8.917, 5.226, 5.395], [3.022, 1.564, 9.739], [8.174, 7.183, 9.76], [3.354, 1.25, 6.584], [6.888, 8.104, 7.428], [10.077, 5.783, 11.494], [7.098, 3.296, 5.811], [4.581, 2.198, 6.072], [8.854, 0.055, 7.238], [4.075, 1.246, 12.99], [5.254, 3.484, 13.868], [1.863, 7.658, 7.529], [7.688, 5.14, 11.42], [5.667, 5.382, 16.575], [5.292, 1.864, 13.902], [8.114, 7.74, 5.16], [9.156, 1.423, 23.443], [6.804, 1.442, 18.262], [8.023, 4.865, 19.842], [6.347, 1.421, 23.493], [9.157, 4.926, 23.441], [0.062, 8.356, 19.632], [1.417, 3.172, 21.682], [3.912, 8.422, 23.444], [2.997, 10.212, 17.844], [0.025, 4.969, 19.653], [1.529, 8.293, 18.132], [10.451, 10.17, 23.07], [8.063, 3.153, 17.835], [4.165, 3.1, 19.407], [3.907, 1.428, 23.439], [5.3, 5.02, 19.424], [7.784, 1.423, 21.97], [5.339, 8.244, 19.098], [3.948, 6.671, 21.484], [0.423, 10.065, 17.88], [9.163, 8.424, 23.444], [6.745, 1.219, 13.609], [2.893, 6.652, 17.954], [3.904, 4.926, 23.445], [6.346, 4.921, 23.495], [3.942, 3.179, 21.484], [6.813, 4.766, 18.14], [5.201, 6.672, 23.07], [7.145, 8.618, 17.616], [2.536, 4.924, 21.968], [9.446, 3.227, 19.38], [9.365, 6.678, 19.337], [4.152, 6.694, 19.458], [6.667, 3.173, 21.681], [10.454, 6.672, 23.066], [0.294, 3.334, 17.8], [8.504, 8.515, 16.155], [8.019, 1.487, 19.879], [0.297, 6.641, 17.823], [9.193, 3.171, 21.487], [1.524, 4.976, 18.16], [1.495, 1.459, 18.15], [7.784, 4.923, 21.97], [4.306, 10.077, 19.363], [9.196, 10.171, 21.486], [1.097, 4.923, 23.492], [8.059, 8.503, 19.643], [9.485, 10.135, 19.393], [1.097, 1.422, 23.497], [6.353, 8.424, 23.496], [6.67, 10.172, 21.678], [5.196, 3.173, 23.068], [4.096, 6.099, 14.738], [5.53, 3.057, 17.818], [6.672, 6.674, 21.684], [5.204, 10.171, 23.068], [1.42, 10.173, 21.682], [3.947, 10.169, 21.487], [1.739, 8.389, 16.092], [9.197, 6.674, 21.484], [2.872, 3.11, 17.887], [2.539, 8.424, 21.97], [2.533, 1.423, 21.971], [2.832, 1.42, 19.842], [2.789, 4.855, 19.84], [1.423, 6.674, 21.676], [1.94, 4.825, 16.113], [10.447, 3.171, 23.07], [8.184, -0.064, 17.866], [7.788, 8.423, 21.971], [1.104, 8.421, 23.493], [2.847, 8.458, 19.838], [1.065, 1.487, 16.262], [4.839, 4.451, 10.512], [0.026, 1.458, 19.544], [5.684, 10.278, 17.662], [4.849, 1.466, 15.443], [1.417, 4.673, 10.959], [5.575, 8.021, 16.132], [4.08, 9.884, 15.927], [1.812, 6.641, 14.604], [7.793, 6.568, 17.914], [8.745, 7.071, 14.53], [5.305, 5.398, 12.432], [10.305, 5.588, 14.653], [3.985, 3.756, 15.839], [2.439, 0.062, 14.68], [9.321, 1.436, 14.606], [0.251, 3.34, 15.309], [6.68, 6.329, 14.322], [0.201, 10.118, 15.548], [5.346, 1.346, 19.667]]}, "notes_on_the_results": {"known_limit": "Where our DFT code holds a lanthanide's 4f shell in the core, it uses pslibrary's PAW files with an added f projector. That projector was set by agreement with VASP, so a repeat in VASP isn't wholly independent. "}, "run_times": ["melt and quench of 2 cells with the learned potential PET-MAD, 64 runs (164 atoms): 3,923 to 6,856 s each on 4 vCPUs (AMD EPYC).", "r²SCAN relaxation in VASP, 127 runs (164 atoms): 1,276 to 7,498 s each on 16 vCPUs (AMD EPYC, Intel Xeon).", "HSE06 single point in VASP, 4 runs (164 atoms): 1,474 to 2,266 s each on 16 vCPUs (AMD EPYC)."]}